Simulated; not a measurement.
{"subject": "A step of wet etching: the In–N bond of InF₂(H₂O)–NHIn(OH)₂(H₂O), attacked in water by H₃O⁺ (hydrolysis), with 3 further water molecules", "context": "The cluster is a free molecule that stands for one site of InN, with no lattice to hold it. A metal starts with at most four neighbours here, fewer than it has in many solids, and so may react far more easily than its film. Its levels include its uptake of water, which is taken to be fast, so they aren't like for like with a nonmetal's. It can take up only the case's own few waters, which it shares with any second metal, so it may still have too few. The etchant is met in acid baths. Clusters and etchants are crossed systematically, so this needn't be a workable etch, and one step's rate isn't a film's etch rate.", "cluster_smiles": "[OH][In]([OH])(<-[OH2])[NH:2][In:1](<-[OH2])([F])[F]", "etchant_smiles": "[OH3+:3]", "numbered_atoms": "1 is the centre, 2 leaves it, and 3 or an atom like it attacks. Protons on N, O, S and halogens are free to move, so the names are of the starting forms.", "total_charge": 1, "method": {"search": "A learned potential (OrbMol-v2), with a correction for the solvent that we fitted to DFT, searched at random for the complexes, intermediates and saddles, with protons passing directly or by way of the other molecules. It kept only paths on which the named etchant breaks the named bond, though a water may bind the centre too, and which leave the cluster's other bonds whole. So an attack by another of the molecules, on another bond or on a capping group may be faster. It also left out structures with a further bridge to a metal, which can be much lower. Most of that search ran on a quicker network that we taught to copy the potential, which then refined the lowest. A second search tried more of the waters on each metal, and other ways of sharing them and their protons, at the minima and saddles of the likelier paths, and a third did so again at those that then seemed to decide the barrier. DFT converged those that seemed clearly lower, and ωB97M-V chose among them. B3LYP-D4 binds each of a metal's ligands about 10 kJ/mol more weakly than ωB97M-V. That, and its liking for H₃O⁺, were then allowed for in choosing those forms, the paths and the side wells. All structures are closed shells, so no path by way of radicals, or of the solid's own electrons and holes, was searched.", "structures_and_vibrations": "B3LYP-D4 in PySCF, in a C-PCM continuum of water with SMD's radii (but at least 2 Å for metals), then converged the lowest candidates, followed each saddle downhill to both its ends by relaxations in short steps, and gave the vibrations, by differences of its forces. Its basis is def2-SVP on H to F, and def2-TZVP on heavier atoms without the main groups' f functions, with diffuse functions on N, chalcogens and halogens. Every structure, vibration and energy here is from DFT or beyond. ", "energies": "Final energies are single points by PySCF, in the def2-TZVPD basis with density fitting, in SMD's continuum of water at 25 °C, with SMD18's radii for Br and I and at least 2 Å for each metal. Elements past Kr have def2's scalar-relativistic core potentials, and there is no other relativity, no spin–orbit coupling and no counterpoise correction. The second continuum is C-PCM, with 1.2 times the van der Waals radii (1.32 Å for H, and at least 2.4 Å for metals) and no surface tensions. The values in a vacuum are on the same structures. There most ions with two or more negative charges don't bind their last electrons, which only the basis holds in. CCSD(T) is a composite estimate of its basis limit in a vacuum, with ωB97M-V's solvation energy added: Hartree–Fock in quadruple zeta, MP2's correlation extrapolated from triple and quadruple zeta (both by PySCF), and Psi4's DLPNO-CCSD(T) less its local MP2 in triple zeta, with its normal cut-offs, but for a tight one on pairs and looser ones on triples. The bases are jun-cc-pV(n+d)Z for H, B to F and Al to Cl, cc-pwCVnZ for the d block, and aug-cc-pwCVnZ less its highest diffuse shell for the heavier p block, with core potentials from Cu on. The d block's outer cores and the heavier p block's d shells are correlated, and other cores are frozen. On 14 small reactions of ours, the local approximation was 0.014 eV (0.6% of their mean size) from canonical CCSD(T) on average, and at most 0.04 eV (3%), and bound every complex a little too weakly.", "charges_and_bond_orders": "Charges, Wiberg's bond orders (both in intrinsic atomic orbitals) and frontier levels are ωB97M-V's in SMD. Atoms are numbered by their lines in that point's own structure, and angles are in degrees.", "free_energies": "A free energy adds to each method's energy the zero-point and thermal terms of a rigid rotor and harmonic oscillator, with Grimme's free-rotor entropy for soft modes, at 1 mol/L. Each state is the lowest arrangement that was found for it, with no symmetry number or entropy of conformers, so values are for one bond. Changes of conformer and of hydrogen bonds, the moves of protons away from an intermediate's centre or within the reactants' and products' complexes, and a metal's uptake of water are all taken to be fast.", "barriers_and_rates": "The barrier is the largest rise in free energy along the path, from the separate reactants, their complex, or any intermediate that is reached before that rise's top. B3LYP-D4, with estimated thermal terms, judges which minima off the path are so reached. But where such a minimum seemed deep enough to raise the barrier, and its way in lay within about 30 kJ/mol of that top, ωB97M-V at 25 °C settles it for all methods. Every method's barrier is along the path that is lowest by ωB97M-V, which needn't be its own lowest. Rates are Eyring's, with no tunnelling or recrossing. The continuum is that of pure water at 25 °C at every temperature, which is a rough stand-in for a hot or concentrated bath, and its own entropy is counted in the energy. Bringing molecules together costs a gas's entropy here, so a barrier from the separate reactants probably grows too fast with temperature, by roughly 15 kJ/mol in 100 K, and these rates give no reliable activation energy."}, "known_errors": "These calculations missed their check against measurements, in every method. On 31 measured rates of molecules in water, ωB97M-V's barriers are 13 kJ/mol (17%) off on average, which is over a hundredfold in rate. It orders 49 of 53 clearly different pairs of molecules' rates rightly, but its differences are about as far off as the measured ones are large. Against 19 etch rates of Si, Ge and their compounds, each taken as one site's barrier, it's 27 kJ/mol (30%) off, and orders only 16 of 21 clear pairs rightly, so it doesn't predict selectivities. Its 22 activation energies are 30 kJ/mol (51%) too low on average. No molecule tested an oxidation, fluoride's attack on Si, or any bond of Si or Ge but Si–O, and nothing tested HfO₂, ZrO₂, a low-k film or any III–V compound but AlN. For metals, ωB97M-V's barriers are 15 kJ/mol (29%) too low on average for eight exchanges on dissolved Al and Ga. Against nine etch rates of metals' oxides they are 44 (54%) too low, and order only 8 of 14 clear pairs rightly. Water's own path also runs in such a bath, so a barrier above water's doesn't mean that this etchant slows the step. In our own tests, three new searches in place of the one, with an earlier and less thorough way of following them up, moved 102 barriers by 4 kJ/mol (6%) on average, 13 of them by over 10, and by at most 26. Converging and vibrating the structures again in a triple-zeta basis on every atom moved 21 smaller cases' barriers by 1.2 kJ/mol (1.4%) on average, and by at most 4. The forces leave out the grid's response. Adding it, on a finer grid, moved 34 structures' free energies by 0.3 kJ/mol on average (0.4% of a typical barrier), and by at most 3.", "separate_reactants": {"about": "The zero of every level is the cluster alone at 1 mol/L, and the etchant together with its waters at 1 mol/L, each in the continuum. The cluster's form has NH₂(In)(In) and OH(In) in place of the named form's NH(In)(In) and OH₂(In), since none was found that is clearly lower by ωB97M-V. Its metal has taken up no more water there, so the other levels include any that it then binds.", "cluster": {"centre": "In6", "centre's_charge": 1.72, "centre's_neighbours": [{"atoms": "In6–N5", "group": "NH₂(In), which leaves", "length_ang": 2.15, "bond_order": 0.51, "charge": -1.01, "hydrogen_bonds_accepted": 0}, {"atoms": "In6–O7", "group": "OH", "length_ang": 2.069, "bond_order": 0.52, "charge": -0.91, "hydrogen_bonds_accepted": 1, "angle_from_the_leaving_atom": 108}, {"atoms": "In6–F8", "group": "F", "length_ang": 2.031, "bond_order": 0.48, "charge": -0.7, "hydrogen_bonds_accepted": 0, "angle_from_the_leaving_atom": 112}, {"atoms": "In6–F9", "group": "F", "length_ang": 2.032, "bond_order": 0.48, "charge": -0.7, "hydrogen_bonds_accepted": 0, "angle_from_the_leaving_atom": 111}], "highest_filled_eV": -10.791, "lowest_empty_eV": -0.163, "imaginary_modes_counted_as_real_per_cm": ["11i"]}, "etchant_with_its_waters": {"molecules": "H₃O⁺ + 3 H₂O", "highest_filled_eV": -12.24, "imaginary_modes_counted_as_real_per_cm": ["30i"]}}, "mechanism": "hydrolysis, in which the metal's uptake of water isn't counted as a step of its own", "lowest_path_found": [{"point": "the reactants' complex", "molecules": "In₂H₁₄NO₇F₂⁺ + H₂O", "free_energy_at_25_C_kJ_per_mol": {"ωB97M-V": -82.7, "PBE0-D3(BJ)": -64.4, "r²SCAN-D4": -87.9, "LC-ωPBE-D3(BJ)": -68.4, "ωB97M-V in C-PCM": -100.5}, "energy_without_thermal_terms_by_ωB97M-V_kJ_per_mol": -172.7, "centre": "In6", "centre's_charge": 1.63, "centre's_neighbours": [{"atoms": "In6–N5", "group": "NH₂(In), which leaves", "length_ang": 2.186, "bond_order": 0.46, "charge": -1.0, "hydrogen_bonds_accepted": 0}, {"atoms": "In6–O7", "group": "OH₂", "length_ang": 2.309, "bond_order": 0.26, "charge": -0.71, "hydrogen_bonds_accepted": 0, "angle_from_the_leaving_atom": 88}, {"atoms": "In6–F8", "group": "F", "length_ang": 2.123, "bond_order": 0.36, "charge": -0.68, "hydrogen_bonds_accepted": 1, "angle_from_the_leaving_atom": 88}, {"atoms": "In6–F9", "group": "F", "length_ang": 2.051, "bond_order": 0.46, "charge": -0.71, "hydrogen_bonds_accepted": 0, "angle_from_the_leaving_atom": 169}, {"atoms": "In6–O10", "group": "OH₂", "length_ang": 2.269, "bond_order": 0.28, "charge": -0.74, "hydrogen_bonds_accepted": 0, "angle_from_the_leaving_atom": 87}, {"atoms": "In6–O13", "group": "OH₂", "length_ang": 2.245, "bond_order": 0.3, "charge": -0.75, "hydrogen_bonds_accepted": 0, "angle_from_the_leaving_atom": 102}]}, {"point": "saddle 1", "what": "Between the two ends of its descents, In6–N5 breaks and H24 moves from O7 to N5.", "unstable_mode_per_cm": "178i", "that_mode_mostly_changes": ["N5–H24", "N5–In6"], "free_energy_at_25_C_kJ_per_mol": {"ωB97M-V": -6.0, "PBE0-D3(BJ)": 14.2, "r²SCAN-D4": -15.6, "LC-ωPBE-D3(BJ)": 9.4, "ωB97M-V in C-PCM": -30.5}, "energy_without_thermal_terms_by_ωB97M-V_kJ_per_mol": -82.7, "centre": "In6", "centre's_charge": 1.64, "centre's_neighbours": [{"atoms": "In6–N5", "group": "NH₂(In), which leaves", "length_ang": 2.89, "bond_order": 0.12, "charge": -1.02, "hydrogen_bonds_accepted": 1}, {"atoms": "In6–O7", "group": "OH₂", "length_ang": 2.25, "bond_order": 0.28, "charge": -0.73, "hydrogen_bonds_accepted": 0, "angle_from_the_leaving_atom": 62}, {"atoms": "In6–F8", "group": "F", "length_ang": 2.054, "bond_order": 0.45, "charge": -0.72, "hydrogen_bonds_accepted": 0, "angle_from_the_leaving_atom": 163}, {"atoms": "In6–F9", "group": "F", "length_ang": 2.066, "bond_order": 0.44, "charge": -0.72, "hydrogen_bonds_accepted": 0, "angle_from_the_leaving_atom": 82}, {"atoms": "In6–O10", "group": "OH", "length_ang": 2.087, "bond_order": 0.5, "charge": -0.91, "hydrogen_bonds_accepted": 1, "angle_from_the_leaving_atom": 85}, {"atoms": "In6–O13", "group": "OH₂", "length_ang": 2.217, "bond_order": 0.32, "charge": -0.76, "hydrogen_bonds_accepted": 0, "angle_from_the_leaving_atom": 91}], "other_changing_bonds": [{"atoms": "N5–H24", "length_ang": 1.775, "bond_order": 0.12}], "other_imaginary_modes_counted_as_real_per_cm": ["71i"]}, {"point": "the products' complex", "molecules": "InH₇O₄F₂ + InH₉NO₄⁺", "free_energy_at_25_C_kJ_per_mol": {"ωB97M-V": -81.2, "PBE0-D3(BJ)": -62.9, "r²SCAN-D4": -91.8, "LC-ωPBE-D3(BJ)": -70.2, "ωB97M-V in C-PCM": -102.4}, "energy_without_thermal_terms_by_ωB97M-V_kJ_per_mol": -171.3, "centre": "In6", "centre's_charge": 1.65, "centre's_neighbours": [{"atoms": "In6–N5", "group": "NH₃(In), which leaves", "length_ang": 6.145, "bond_order": 0, "charge": -0.81, "hydrogen_bonds_accepted": 0}, {"atoms": "In6–O7", "group": "OH₂", "length_ang": 2.262, "bond_order": 0.29, "charge": -0.74, "hydrogen_bonds_accepted": 0}, {"atoms": "In6–F8", "group": "F", "length_ang": 2.06, "bond_order": 0.44, "charge": -0.72, "hydrogen_bonds_accepted": 0}, {"atoms": "In6–F9", "group": "F", "length_ang": 2.069, "bond_order": 0.44, "charge": -0.73, "hydrogen_bonds_accepted": 0}, {"atoms": "In6–O10", "group": "OH₂", "length_ang": 2.295, "bond_order": 0.26, "charge": -0.71, "hydrogen_bonds_accepted": 0}, {"atoms": "In6–O11", "group": "OH", "length_ang": 2.117, "bond_order": 0.43, "charge": -0.87, "hydrogen_bonds_accepted": 2}, {"atoms": "In6–O13", "group": "OH₂", "length_ang": 2.282, "bond_order": 0.27, "charge": -0.74, "hydrogen_bonds_accepted": 0}]}], "barrier": {"at_25_C_kJ_per_mol": {"ωB97M-V": 76.7, "PBE0-D3(BJ)": 78.6, "r²SCAN-D4": 72.3, "LC-ωPBE-D3(BJ)": 77.8, "ωB97M-V in C-PCM": 70.1}, "range_over_the_methods_kJ_per_mol": 8.5, "that_range_as_percent_of_ωB97M-V's_barrier": 11, "by_ωB97M-V_it_runs": "from the reactants' complex to saddle 1", "its_parts_by_ωB97M-V_kJ_per_mol": {"energy_in_a_vacuum": 216.0, "the_continuum": -125.9, "zero_point_energy": -11.2, "thermal_enthalpy": 1.1, "minus_T_times_entropy": -3.2}, "the_same_rise_by_the_structures'_B3LYP-D4_kJ_per_mol": 84.5}, "rates": [{"celsius": 25, "barrier_by_ωB97M-V_kJ_per_mol": 76.7, "log10_of_the_rate_per_second_with_1_mol_per_L_of_etchant": {"ωB97M-V": -0.6, "PBE0-D3(BJ)": -1.0, "r²SCAN-D4": 0.1, "LC-ωPBE-D3(BJ)": -0.8, "ωB97M-V in C-PCM": 0.5}}, {"celsius": 80, "barrier_by_ωB97M-V_kJ_per_mol": 76.4, "log10_of_the_rate_per_second_with_1_mol_per_L_of_etchant": {"ωB97M-V": 1.6, "PBE0-D3(BJ)": 1.3, "r²SCAN-D4": 2.2, "LC-ωPBE-D3(BJ)": 1.4, "ωB97M-V in C-PCM": 2.5}}, {"celsius": 160, "barrier_by_ωB97M-V_kJ_per_mol": 76.2, "log10_of_the_rate_per_second_with_1_mol_per_L_of_etchant": {"ωB97M-V": 3.8, "PBE0-D3(BJ)": 3.5, "r²SCAN-D4": 4.3, "LC-ωPBE-D3(BJ)": 3.6, "ωB97M-V in C-PCM": 4.6}}], "net_reaction": {"about": "That bond's reaction with the neutral reagent, between separate molecules in the continuum with no explicit water, each at 1 mol/L but for water, which is pure. The form of [OH][In]([OH])(<-[OH2])[NH][In](<-[OH2])([F])[F] that is used has NH₂(In)(In) and OH(In) in place of the named form's NH(In)(In) and OH₂(In), since none was found that is clearly lower by ωB97M-V. The form of [NH2][In]([OH])([OH])<-[OH2] that is used has NH₃(In) and OH(In) in place of the named form's NH₂(In) and OH₂(In), since none was found that is clearly lower by ωB97M-V. Against eight measured equilibria, ωB97M-V's net reactions are 28 kJ/mol (109%) too favourable for the four in which HF replaces a borate's OH, and 6 (47%) off on average for the rest.", "smiles": "O + [OH][In]([OH])(<-[OH2])[NH][In](<-[OH2])([F])[F] >> [NH2][In]([OH])([OH])<-[OH2] + [OH][In](<-[OH2])([F])[F]", "free_energy_at_25_C_kJ_per_mol": {"ωB97M-V": 11.2, "PBE0-D3(BJ)": 18.1, "r²SCAN-D4": 12.3, "LC-ωPBE-D3(BJ)": 14.4, "CCSD(T)": 10.3, "ωB97M-V in C-PCM": 14.7}, "energy_without_thermal_terms_by_ωB97M-V_kJ_per_mol": 38.4}, "starts_in_the_search": 11438, "series": ["MF₂(H₂O)–NHM(OH)₂(H₂O), in which what changes is the element M", "InF₂(H₂O)–NHIn(OH)₂(H₂O) with each etchant"], "structures_ang": {"the separate cluster": ["O 0.804 2.927 0.760", "In -0.358 1.436 -0.021", "O -2.125 1.765 -0.997", "O 0.964 0.552 -1.537", "N -0.626 -0.215 1.356", "In 0.046 -2.155 0.717", "O 1.174 -1.918 -1.001", "F -1.500 -3.438 0.417", "F 1.169 -3.042 2.159", "H 0.488 3.785 0.436", "H -2.077 2.602 -1.483", "H -1.624 -0.281 1.587", "H 1.851 0.950 -1.537", "H -0.151 0.016 2.237", "H 0.877 -2.516 -1.705", "H 1.088 -0.467 -1.388"], "the reactants' complex": ["O -1.682 -3.576 -0.297", "In -1.003 -1.662 -0.077", "O -0.851 -1.501 -2.370", "O -1.136 -1.729 2.260", "N 0.984 -0.835 0.052", "In 1.270 1.104 -0.915", "O 3.546 0.770 -0.716", "F 1.123 0.126 -2.793", "F 1.899 2.882 -1.723", "O 1.105 2.041 1.145", "O -1.108 1.033 2.262", "O -2.220 0.043 0.042", "O -0.844 1.802 -1.208", "H -1.900 -3.942 0.574", "H -0.706 -2.355 -2.809", "H -1.048 -0.790 2.554", "H -0.412 -2.216 2.686", "H 1.258 -0.772 1.037", "H 3.837 0.335 0.103", "H -0.089 -0.910 -2.641", "H 1.055 3.011 1.119", "H 1.645 -1.488 -0.380", "H -1.631 1.601 2.847", "H 4.057 1.595 -0.771", "H -1.687 0.821 1.478", "H 0.274 1.733 1.613", "H -3.157 -0.117 -0.146", "H -1.082 1.854 -2.147", "H -1.495 1.142 -0.780"], "saddle 1": ["O 0.232 -2.130 -0.068", "In 0.389 -0.155 -1.094", "O 0.099 -1.477 -2.961", "O -1.689 0.214 -1.087", "N 1.008 1.007 0.569", "In -0.788 0.323 2.727", "O -0.839 2.433 1.948", "F -2.175 0.448 4.238", "F 0.812 0.932 3.884", "O -0.130 -1.629 2.395", "O 0.685 1.422 -2.746", "O 2.556 -0.687 -1.716", "O -2.430 -0.082 1.294", "H 1.023 -2.682 -0.173", "H -0.544 -2.190 -2.813", "H -2.158 -0.388 -1.683", "H -3.192 0.497 1.450", "H 1.716 0.497 1.106", "H -1.648 2.636 1.447", "H -0.234 -0.982 -3.729", "H 0.114 -1.969 0.950", "H 1.501 1.837 0.224", "H -0.012 2.100 -2.749", "H -0.145 2.157 1.275", "H 1.524 1.909 -2.685", "H 0.689 -1.785 2.890", "H 2.634 -1.518 -2.215", "H -2.162 0.039 0.286", "H 3.163 -0.774 -0.962"], "the products' complex": ["O 0.261 1.095 1.626", "In -0.661 -0.907 1.859", "O -1.398 -1.236 -0.066", "O -0.465 -2.116 3.501", "N -2.515 0.076 2.693", "In 1.053 0.422 -2.297", "O 0.347 -1.699 -1.949", "F 0.091 0.496 -4.118", "F 2.844 -0.177 -3.141", "O 1.500 2.653 -2.596", "O 1.826 0.591 -0.334", "O 1.379 -1.565 1.064", "O -0.963 0.993 -1.395", "H -0.377 1.804 1.436", "H -2.277 -1.644 -0.074", "H 2.035 -1.682 1.769", "H 0.317 -2.680 3.404", "H -2.881 0.802 2.071", "H -0.333 -1.681 -1.202", "H 1.063 -2.284 -1.651", "H 0.950 3.090 -3.268", "H -2.338 0.514 3.603", "H 0.900 1.049 0.825", "H -3.261 -0.612 2.831", "H 2.714 0.978 -0.326", "H 1.391 3.180 -1.786", "H -1.627 1.157 -2.084", "H 1.719 -0.815 0.477", "H -1.295 0.201 -0.869"]}, "run_times": ["search by a learned potential (OrbMol-v2) plus a model of solvation (29 atoms): 567 s on 32 vCPUs (AMD EPYC).", "convergence of saddles, with the descents to their ends, by B3LYP-D4 in C-PCM water, in PySCF, 4 runs (29 atoms): 620 to 1,030 s each on 16 vCPUs (AMD EPYC, Intel Xeon).", "relaxation of the lowest candidates by B3LYP-D4 in C-PCM water, in PySCF, 3 runs (29 atoms): 435 to 706 s each on 16 vCPUs (AMD EPYC, Intel Xeon).", "search by a learned potential (OrbMol-v2) plus a model of solvation, 10 runs (11 to 29 atoms): 42 to 1,017 s each on 16 vCPUs (AMD EPYC, Intel Xeon).", "vibrations by B3LYP-D4 in C-PCM water, in PySCF, 4 runs (29 atoms): 637 to 969 s each on 32 vCPUs (AMD EPYC).", "def2-TZVPD single points in PySCF, in four functionals in SMD water, and in ωB97M-V also in C-PCM and a vacuum, 6 runs (29 atoms): 770 to 1,054 s each on 8 vCPUs (AMD EPYC, Intel Xeon).", "relaxation of the lowest candidates by B3LYP-D4 in C-PCM water, in PySCF (16 atoms): 458 s on 8 vCPUs (AMD EPYC).", "vibrations by B3LYP-D4 in C-PCM water, in PySCF (16 atoms): 270 s on 16 vCPUs (AMD EPYC).", "relaxation of the lowest candidates by B3LYP-D4 in C-PCM water, in PySCF, 5 runs (3 to 13 atoms): 17 to 149 s each on 4 vCPUs (AMD EPYC, Intel Xeon).", "vibrations by B3LYP-D4 in C-PCM water, in PySCF, 4 runs (3 to 13 atoms): 7 to 174 s each on 4 vCPUs (AMD EPYC, Intel Xeon).", "search by a learned potential (OrbMol-v2) plus a model of solvation, 2 runs (3 to 8 atoms): 10 to 187 s each on 4 vCPUs (AMD EPYC).", "def2-TZVPD single points in PySCF, in four functionals in SMD water, and in ωB97M-V also in C-PCM and a vacuum, 5 runs (3 to 16 atoms): 18 to 333 s each on 4 vCPUs (AMD EPYC, Intel Xeon)."]}